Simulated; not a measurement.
{"formula": "CaS3O10", "space_group": "P2_1/c", "property": "point defect", "of": {"defect": "interstitial Ca"}, "method": {"name": "r²SCAN supercell at one k-point, searched from several starting structures in PBEsol, corrected for its size, and set against HSE06's band edges", "program": "VASP 6.6.1, with our DFT code for the band edges and the permittivity, and pydefect 0.10.1 for the correction"}, "notes": ["Charges from +2 to 0 were calculated, in a supercell of 112 atoms whose images lie 12.4 Å apart. There, at one mean-value k-point, away from Γ, VASP relaxed six defect structures with PBEsol, and then, with r²SCAN, the best at each charge that the defect held. A relaxation stops, often at its first step in the second functional, once it is predicted to gain under 4 meV more in the first or 8 meV in the second, and that gain is counted. One that runs out of steps may have up to 50 meV left. The size correction (after Kumagai and Oba) uses a static permittivity of 5.3 to 6.1 by axis.", "Only its likeliest places were calculated, so a lower one may have been missed. Only the nearest neighbours are listed, so longer bonds may be left out.", "The remaining notes are on the crystal's structure and ground state.", "The gap in r²SCAN is typically 20 to 30% too narrow, by our tests."], "caution": "Some of these results are doubtful; see the notes after them.", "structure": {"cell": {"a": 8.425, "b": 9.075, "c": 12.935, "beta": 128.83}, "sites": [["Ca", "4e", 0.2259, 0.2253, 0.0228], ["S", "4e", 0.0556, 0.0763, 0.2128], ["S", "4e", 0.2961, 0.612, 0.1388], ["S", "4e", 0.3533, 0.6645, 0.502], ["O", "4e", 0.0078, 0.5759, 0.6728], ["O", "4e", 0.0918, 0.6552, 0.0795], ["O", "4e", 0.1182, 0.1609, 0.1497], ["O", "4e", 0.1646, 0.1045, 0.3511], ["O", "4e", 0.1784, 0.6497, 0.3488], ["O", "4e", 0.3196, 0.5644, 0.5716], ["O", "4e", 0.328, 0.0423, 0.6338], ["O", "4e", 0.3299, 0.6721, 0.0273], ["O", "4e", 0.4526, 0.6863, 0.26], ["O", "4e", 0.4608, 0.1578, 0.9793]], "relaxed_in": "r²SCAN", "starting_structure": "a calculated one from the Materials Project"}, "values": {"stable_charges": null, "transition_levels": null, "formation_energy_with_fermi_level_at_valence_band_top_eV": null, "formation_energy_with_fermi_level_in_mid_gap_eV": null}, "ground_state": {"method": "r²SCAN", "program": "our DFT code", "energy_above_hull_meV_per_atom": 0, "magnetic_order": "none"}, "notes_on_the_results": {"notes": ["The band edges are HSE06's, by our DFT code, 7.3 eV apart. Aligned by the mean electrostatic potential, HSE06's valence-band top lies 0.86 eV below r²SCAN's, and its conduction-band bottom 0.53 eV above r²SCAN's, whose gap is 5.89 eV with the supercell's settings. Unless it is said below, a deep level stays put while those edges move, so its depth changes by that edge's shift.", "The defect's levels aren't settled, since at a charge of 0 a run didn't finish or didn't settle.", "The study goes on without counting those runs of the defect, so none of the numbers below is settled. That leaves no calculated state at a charge of 0, though one there may be stable. It may lie far lower, so any formation energy below may be far too high, and any charge beyond those that were calculated is a guess. As the Fermi level rises through the gap, the defect's charge goes from +2 to +1, then 0. (+2/+1) lies 3.10 eV above the valence-band top and 4.18 eV below the conduction-band bottom. (+1/0) isn't settled: at a charge of 0, a state that holds its electron may be missing. It isn't known whether the defect can turn negative.", "At a charge of +2, it has 7 O at 2.30 to 2.73 Å. At a charge of +1, with one unpaired electron and 94% of the atoms' spin on one S and three O, it has 7 O at 2.31 to 2.53 Å, and one O atom has moved 1.1 Å off its site.", "Formation energy, not settled: 4.69 eV with the Fermi level in mid-gap (−2.05 eV at the valence-band top and 8.08 eV or less at the conduction-band bottom), under the conditions of growth that favour the defect most, with a chemical potential, counted from the element at 0 K, of −8.14 eV for Ca, in equilibrium with elemental S and solid CaS₂O₇ (structure by analogy). Under the conditions that favour it least, it costs 1.30 eV more. Where the energy is below zero, the defect would form until it had moved the Fermi level.", "At a charge of +2 the defect can capture an electron from the conduction-band bottom, which frees 4.18 eV. Its luminescence isn't settled, since its levels aren't, so these numbers are only for information. The atoms then move, by 6.0 amu^½ Å in mass-weighted distance, and give 3.29 eV to phonons, so the emission peaks at 0.89 eV. Of that relaxation, 0.38 eV is the correction for the cell's size, mostly for the ions' polarisation beyond it. The motion and its forces are only those within the cell. By the forces that set off that motion, the phonons' mean energy is 24 meV, and so the Huang–Rhys factor is 138. That makes the band 0.66 eV wide at half its height in the cold, and 1.00 eV at 300 K. The two states' parabolas cross 0.06 eV up, which is the classical barrier to capture without light. Any error in HSE06's gap passes into these energies.", "At a charge of 0 at least one starting structure didn't settle, or rearranged the whole cell, and is left out."], "on_the_method": {"known_error": "This sort of defect wasn't checked systematically, but donors' levels deeper than 0.1 eV were 0.4 eV from measured ones on average, and anion vacancies' 0.6 eV; formation energies were 0.5 eV off for Schottky and Frenkel pairs, nearly all in halides, and a like calculation of neutral oxygen vacancies was 0.8 eV off."}}, "run_times": {"this_property": ["Our DFT code, r²SCAN single point (56 atoms, 12 k-points): 20 s on 4 vCPUs (Intel Xeon 6975P-C).", "Our DFT code, HSE06 single point with band energies (56 atoms, 8 k-points, bands at 1 k-point): 3.1 min on 32 vCPUs (AMD EPYC).", "Our DFT code, r²SCAN single point with band energies (56 atoms, 36 k-points, bands at 4 k-points): 16 s on 16 vCPUs (AMD EPYC).", "Our DFT code, r²SCAN DFPT Γ-point phonons, permittivity and Born charges with their ground state (56 atoms, 12 k-points, further k-points of its own for the field's response): 3.6 min on 16 vCPUs (AMD EPYC).", "pydefect, finite-size charge corrections, 8 runs: 2 to 3 s each on 4 vCPUs (AMD EPYC), summing to 21 s.", "Its runs, timed or not, include those on the perfect crystal, and any on an element, but not those behind its hull of competing phases."]}}